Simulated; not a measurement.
{"formula": "MnPd2", "space_group": "Pnma", "property": "lattice thermal conductivity", "of": {"temperature_K": 600}, "method": {"name": "the phonons' Boltzmann equation with three-phonon, four-phonon and isotope scattering but none by electrons or spins, and wave-like tunnelling between branches, on forces from r²SCAN", "program": "The DFT code, phono3py 4.13 and FourPhonon 1.3, with our own scripts for the force constants", "known_error": "In our test on six metals, against the lattice's part in published calculations that have the electrons' scattering, three came within 15% and three were about 2 to 4 times too high, and four carbides and nitrides that we checked for their high values were 4 to 9 times too high."}, "notes": ["Its metals are perfectly ordered here, and a real alloy of them may not be. The conductivity is the ordered model's. Scattering by disorder is left out, so the disordered alloy's may be several times lower, above all where it mixes unlike masses.", "The conductivity is a mean over directions, for the perfect lattice as it is at 0 K, whether or not that survives to this temperature.", "The force constants were fitted to the forces in 118 randomly displaced supercells, without the long-range forces of Born charges, which need a gap.", "The forces are those of the antiferromagnetic state that was calculated, at 0 K. Heat that the spins carry is left out, and so is their scattering of phonons. That scattering would lower the lattice's part, above all where the spins are disordered.", "In r²SCAN the crystal has no gap, or one of under 0.1 eV. Heat that electrons carry, which is most of a good metal's, is left out, and so is their scattering of phonons. In our test, InAs, InSb and black phosphorus, whose calculated gaps are under 0.1 eV, came within 13% of their measured conductivities. Cu, TiC and θ-TaN came within 15% of the lattice's part in published calculations that have that scattering, but W was 4 times as high. Al was about 2 to 3.5 times as high as published even without it. TiN, HfN, TaC and NbC, which were checked for their high values, were 4 to 9 times as high as published lattice parts.", "The strongest bonds set the cubic forces' share, which says little of a loosely held atom.", "The carriers' medians are weighted by the heat that each mode carries, and that of the free path needn't be the product of the other two. These medians follow whichever modes still carry the heat, so more scattering can raise them.", "Branches are counted from the lowest at each wavevector.", "The phonons' mesh has 819 wavevectors, and a listed mode's share of the heat is that of all its equivalent wavevectors together. The modes nearest Γ also stand for the longer waves that the mesh misses, so their shares, and those of the lowest frequencies, depend on the mesh.", "Tunnelling between branches is in the conductivity, and is left out of the shares of the heat and of the medians.", "The grains' walls are taken to scatter every phonon. The values by axis within one grain have the bulk crystal's tunnelling.", "An element's sites are numbered in the order in which the structure lists them.", "The heat capacity and the diffusivity too are the vibrations' alone.", "The supercells' electrons are smeared by 0.2 eV, which weakens any anomaly that comes from the Fermi surface.", "Wavevectors q are in the reciprocal axes of the conventional cell.", "The remaining notes are on the crystal's structure and ground state.", "r²SCAN can give a metal moments that are too large, or that the real one lacks, and can choose the wrong order.", "r²SCAN's large moments on Mn made several metals' volumes over 5% too large in our tests."], "values": {"conductivity_W_per_m_K": 2.2, "conductivity_by_axis_W_per_m_K": {"a": 2.3, "b": 2.1, "c": 2.1}, "isotopically_pure_conductivity_W_per_m_K": 2.2, "conductivity_in_100_nm_grains_W_per_m_K": 2.0, "conductivity_by_axis_within_one_100_nm_grain_W_per_m_K": {"a": 2.1, "b": 1.9, "c": 1.9}, "frequency_below_which_heat_is_carried_in_100_nm_grains_cm-1": {"50%": 75, "90%": 148}, "percent_of_heat_by_the_lowest_three_branches_in_100_nm_grains": 50, "lattice_thermal_diffusivity_mm2_per_s": 0.79, "isochoric_heat_capacity_MJ_per_m3_K": 2.76, "heat_carriers": {"median_free_path_nm": 5.3, "median_speed_km_per_s": 2.3, "median_lifetime_ps": 2.1, "percent_of_heat_capacity_that_carries_half_the_heat": 2.5}, "frequency_below_which_heat_is_carried_cm-1": {"50%": 71, "90%": 146}, "percent_of_heat_by_frequency_cm-1": {"0 to 40": 24, "40 to 60": 17, "60 to 80": 17, "80 to 100": 12, "100 to 120": 10, "120 to 140": 8, "140 to 160": 6, "160 to 180": 3, "over 180": 2}, "percent_of_heat_by_branch": {"1": 18, "2": 15, "3": 21, "4": 8, "5": 5, "6": 3, "7 to 36": 30}, "modes_that_carry_the_most_heat": [{"branch": 3, "at": "q = (1/9, 0, 1/7)", "equivalent_wavevectors": 4, "frequency_cm-1": 40, "speed_km_per_s": 4.4, "lifetime_ps": 15, "percent_of_heat": 2.8}, {"branch": 3, "at": "q = (1/9, 1/13, 1/7)", "equivalent_wavevectors": 8, "frequency_cm-1": 53, "speed_km_per_s": 4.6, "lifetime_ps": 6.0, "percent_of_heat": 2.3}, {"branch": 3, "at": "q = (0, 1/13, 0)", "equivalent_wavevectors": 2, "frequency_cm-1": 28, "speed_km_per_s": 4.3, "lifetime_ps": 18, "percent_of_heat": 2.0}, {"branch": 3, "at": "q = (0, 0, 1/7)", "equivalent_wavevectors": 2, "frequency_cm-1": 29, "speed_km_per_s": 4.9, "lifetime_ps": 14, "percent_of_heat": 1.8}, {"branch": 3, "at": "q = (0, 1/13, 1/7)", "equivalent_wavevectors": 4, "frequency_cm-1": 44, "speed_km_per_s": 5.0, "lifetime_ps": 7.2, "percent_of_heat": 1.7}, {"branch": 3, "at": "q = (1/9, 0, 0)", "equivalent_wavevectors": 2, "frequency_cm-1": 34, "speed_km_per_s": 4.9, "lifetime_ps": 11, "percent_of_heat": 1.7}, {"branch": 3, "at": "q = (1/9, 1/13, 0)", "equivalent_wavevectors": 4, "frequency_cm-1": 47, "speed_km_per_s": 4.9, "lifetime_ps": 6.0, "percent_of_heat": 1.5}, {"branch": 4, "at": "q = (1/9, 1/13, 2/7)", "equivalent_wavevectors": 8, "frequency_cm-1": 71, "speed_km_per_s": 4.3, "lifetime_ps": 3.6, "percent_of_heat": 1.0}], "heat_capacity_weighted_anharmonic_linewidth_percent_of_frequency": 3.5, "cubic_forces_at_classical_thermal_displacements_percent_of_harmonic": 26, "four_phonon_percent_of_heat_carrying_phonons_scattering": 13, "tunnelling_percent_of_conductivity": 16}, "structure": {"cell": {"a": 5.465, "b": 4.004, "c": 8.144}, "sites": [["Mn", "4c", 0.1465, 0.25, 0.0932], ["Pd", "4c", 0.0956, 0.25, 0.7617], ["Pd", "4c", 0.1428, 0.25, 0.4237]], "relaxed_in": "r²SCAN", "starting_structure": "a calculated one from the Materials Project"}, "ground_state": {"method": "r²SCAN", "program": "dft", "energy_above_hull_meV_per_atom": 0, "magnetic_order": "antiferromagnetic"}, "notes_on_the_results": {"notes": ["The conductivity would be 15% higher without four-phonon scattering, and 1% lower in the relaxation-time approximation.", "Our own correction for the longest sound waves, which phono3py's mesh samples poorly, gives 7% of the conductivity.", "Tunnelling isn't calculated again for the mean values without four-phonon scattering, with one isotope of each element and in grains, but is held at 0.35 W/(m K).", "By the fitted force constants, the lowest optical mode at Γ is 62 cm⁻¹, moving the atoms mostly along a, with 89% of its kinetic energy on Pd (69% on Pd1 and 20% on Pd2) and 11% on Mn; and the lowest mode of the waves that double the cell, at q = (0, 0, 1/2), is 36 cm⁻¹, moving the atoms mostly along a, with 81% of its kinetic energy on Pd (43% on Pd1 and 38% on Pd2) and 19% on Mn. Under 40 cm⁻¹ the fit can be off by tens of cm⁻¹, and can hide a weak instability.", "A separate calculation of its harmonic spectrum, by frozen waves, found no imaginary mode at its own wavevectors."]}, "run_times": {"this_property": ["Drawing of randomly displaced supercells: 2 s on 4 vCPUs (AMD EPYC).", "r²SCAN single point, 122 runs (spin-polarised): from 39 s (36 atoms, 30 k-points) to 5.8 min (60 atoms, 3×3×3 k-mesh) on 16 vCPUs, summing to 3.4 h.", "phono3py and FourPhonon, phonon Boltzmann transport with three-phonon scattering and randomly sampled four-phonon processes, after a fit of force constants to given forces (12 atoms, 819 three-phonon q-points): 4.1 min on 16 vCPUs (AMD EPYC).", "Together these used 55 vCPU-hours."]}}